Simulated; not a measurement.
{"formula": "BaTi0.381Sn0.619O3", "space_group": "Pm-3m", "property": "random alloy", "of": {"alloy": "BaTi1-xSnxO3", "x": 0.619}, "method": {"name": "r²SCAN on a special quasirandom cell of 105 atoms, at 0 K and without the entropy of mixing; the gap is HSE06's without spin–orbit coupling, self-consistent on one k-point, plus what a dense mesh adds in the end members, and with degenerate band edges averaged", "program": "The DFT code, and icet 4.0 for the arrangement", "known_error": "We have no test on such alloys, and in our tests on seven alloys with a gap and no moments, whose interaction parameters were between 0 and 0.25 eV, those lay 0.03 eV from measured or fitted values on average, usually above."}, "notes": ["The distances are means over each shared site's 6 nearest atoms.", "Our list of phases has no other structure of this formula, so none was compared."], "caution": "Some of these results are doubtful; see the notes after them.", "structure": {"cell": {"a": 4.084}, "sites": [["Ba", "1a", 0, 0, 0], [{"Ti": 0.381, "Sn": 0.619}, "1b", 0.5, 0.5, 0.5], ["O", "3c", 0, 0.5, 0.5]], "relaxed_in": "r²SCAN", "starting_structure": "one between the relaxed BaTiO3 and BaSnO3, both begun in the structure of BaTiO3, which is a calculated one from the Materials Project"}, "values": {"band_gap_eV": null, "end_members_gaps_in_this_structure_eV": {"BaTiO3": 3.22, "BaSnO3": 2.51}, "mixing_energy_meV_per_atom": -1.7, "interaction_parameter_eV_per_shared_site": -0.035, "formation_energy_eV_per_atom": -2.821, "density_g_per_cm3": 6.75, "volume_Å3_per_atom": 13.62, "volume_above_vegards_law_percent": 0.4, "mean_nearest_neighbour_distances_Å": {"Ti–O": 2.0, "Sn–O": 2.07}}, "ground_state": {"method": "r²SCAN", "program": "dft", "energy_above_hull_meV_per_atom": 4}, "notes_on_the_results": {"notes": ["Its gap in HSE06 has no value. Taken as they stand, this cell's levels give 4.13 eV, but that is 1.3 eV above the line between the end members' gaps, which may come from a distortion that they weren't free to make, or from so small a cell's lack of the clusters that would narrow it.", "By a learned potential, BaTiO3 would distort in this structure and gain 8 meV per atom. Its energy and volume leave that out, while the alloy's cell was free to distort, so the mixing energy may be too low, and the departure from Vegard's law may be the distortion's.", "Among measured and predicted phases the hull is of Ba2TiSnO6 (Fm-3m) and BaSnO3 (Pm-3m), and lies 6 meV per atom below the end members in this structure, from which the mixing energy is taken.", "The structure is the supercell's average, in BaTiO3's symmetry, and the atoms lie up to 0.13 Å from its sites. A learned potential took the relaxation's first steps, and DFT finished it.", "The formation energy is relative to bcc Ba, grey Sn, ω-Ti (lower in r²SCAN than its usual form) and O₂ molecules."]}, "run_times": {"this_property": ["r²SCAN single point, 7 runs (5 atoms): from 2 s (686 k-points) to 8 s (168 k-points) on 4 vCPUs, summing to 38 s.", "r²SCAN relaxation, 4 runs (5 atoms): from 2 s (5×5×5 k-mesh, 2 steps) to 4 s (5×5×5 k-mesh, 6 steps) on 4 vCPUs, summing to 12 s.", "r²SCAN relaxation (105 atoms, 2×2×2 k-mesh, 7 steps): 8.7 min on 16 vCPUs (AMD EPYC).", "r²SCAN single point with band energies, 6 runs (5 atoms): from 1 s (128 k-points, bands at 4 k-points) to 4 s (21 k-points, bands at 2 k-points) on 4 vCPUs, summing to 16 s.", "r²SCAN single point with band energies (105 atoms, 1 k-point, bands at 2 k-points): 1.7 min on 16 vCPUs (AMD EPYC).", "The learned potential PET-MAD, first guess at the structure, which DFT may not use (5 atoms): 12 s on 4 vCPUs (Intel Xeon).", "The learned potential PET-MAD, relaxations of the shaken end members, with the choice of their supercell (105 atoms): 7.4 min on 4 vCPUs (AMD EPYC).", "HSE06 single point with band energies, 4 runs (5 atoms, bands at 2 k-points): from 15 s (21 k-points) to 27 s (128 k-points) on 16 vCPUs (AMD EPYC), summing to 79 s.", "icet and the learned potential PET-MAD, search for a special quasirandom structure, and its relaxation to start DFT from (105 atoms): 66 s on 4 vCPUs (Intel Xeon).", "r²SCAN+SOC single point with band energies, 2 runs (5 atoms, 21 k-points, bands at 2 k-points): 14 to 15 s each on 4 vCPUs (AMD EPYC).", "HSE06 single point with unfolded bands (105 atoms, 1 k-point, bands at 2 k-points): 23 min on 16 vCPUs (AMD EPYC).", "Together these used 9.8 vCPU-hours.", "Its runs, timed or not, include those on its pure end members."]}}